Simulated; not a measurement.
{"formula": "ScHf4S8", "space_group": "R-3m", "property": "optical response and colour of a metal", "method": {"name": "r²SCAN", "program": "dft", "known_error": "In our tests on 21 metals, its reflectance near 633 nm missed the measured one by 4 percentage points in the median, but by 19 to 28 in copper, TiN and AuAl₂, and in an earlier test by 38 in VN."}, "notes": ["The spectrum is that of independent particles, without local fields or spin–orbit coupling. The free electrons' damping isn't calculated, but taken as 0.1 eV. The transitions between bands are smeared by 0.1 eV, and their lifetimes, which would smooth peaks and dips, are left out.", "A reflectance is a flat surface's at normal incidence, and the colour is that of its mirror reflection in daylight. They and ε are means over polarisations. The film is free-standing and has that mean ε, and the sunlight is AM1.5G. The sphere is far smaller than the wavelength, and a value for a range is a mean over photon energy. The dip is the lowest clear local minimum from 390 to 750 nm, and its place is only rough.", "The lowest plasmon is taken as the first energy at which ε₁ rises through zero with an ε₂ under 2, or under 5 if that zero is sharp. The strongest peak of energy loss can lie far higher. Over 8 eV ε₁ often grazes zero, so the plasmon can be many eV wide, and another zero could have counted. Its energy hasn't been tested against measurement."], "values": {"unscreened_plasma_energy_of_free_electrons_eV": 3.79, "least_unscreened_plasma_energy_over_polarisations_eV": 2.74, "polarisation_of_plasmon_and_onset": "across c", "lowest_plasmon_eV": 20.31, "interband_onset_eV": null, "reflectance_percent": {"450 nm": 29, "550 nm": 15, "633 nm": 11, "650 nm": 12}, "permittivity_at_633_nm": {"ε1": 2.6, "ε2": 2.1}, "dip_in_reflectance": {"wavelength_nm": 630, "reflectance_percent": 11}, "interband_ε2": {"0.5 eV": 6.7, "0.75 eV": 5.5, "1 eV": 4.2, "1.25 eV": 1.8, "1.5 eV": 3.8, "2 eV": 1.8, "3 eV": 10, "5 eV": 5.3}, "colour_CIELAB": {"L*": 46, "a*": 5, "b*": -25, "C*": 25}, "sunlight_absorbed_by_an_opaque_piece_percent": 63, "daylight_through_a_10_nm_film_percent": 81, "width_of_hyperbolic_range_eV": 0.3, "absorption_of_a_small_sphere_in_water_um2_per_um3": {"400 to 700 nm": 8.1, "700 to 1350 nm": 20}, "mean_interband_ε2_from_800_to_2500_nm": 4.1}, "structure": {"cell": {"a": 7.188, "c": 18.139}, "sites": [["Sc", "3a", 0, 0, 0], ["Hf", "3b", 0, 0, 0.5], ["Hf", "9d", 0.5, 0, 0.5], ["S", "6c", 0, 0, 0.2465], ["S", "18h", 0.1653, 0.8347, 0.5834]], "relaxed_in": "r²SCAN", "starting_structure": "a guess, made by putting other elements into another crystal's structure, and relaxing or resizing it with learned potentials"}, "ground_state": {"method": "r²SCAN", "program": "dft", "energy_above_hull_meV_per_atom": 0, "magnetic_order": "none"}, "notes_on_the_results": {"notes": ["The free electrons' plasma energy is 3.79 eV (4.2 across c and 2.7 along c). The plasmon is given for light polarised across c, where the crystal conducts best. That polarisation's ε₁ first rises through zero at 1.71 eV, but with an ε₂ of 2.3 that is too damped to count as a plasmon. With such a loss a zero counts only if its width is under a fifth of its energy, and this one's width is 0.50 eV. The lowest zero that is sharp, or has little loss, is the plasmon at 20.31 eV.", "Up to 8 eV, the mean ε₂ of the transitions between bands has local peaks of 4.2 at 1.6 eV, 10 at 3.0 eV and 9.7 at 6.8 eV. For light polarised across c, the ε₂ of the transitions between bands is already over 1 at 0.3 eV, the lowest energy that is looked at, so no onset is given. A clear window, in which it stays under 1 just above the plasmon, is looked for only where the plasmon lies under 5 eV.", "At 633 nm, depending on the polarisation, it reflects 9% across c and 16% along c, a contrast of 7 points.", "Between 0.5 and 5 eV, a small sphere of it in water absorbs with its most prominent peak at 1.37 eV, where its cross-section for each volume is 38 μm² per μm³ and ε is −3.5 + 2.7i for the polarisation that absorbs most. The sphere's plasmon needs ε₁ near −3.5 and a small ε₂.", "From 1.11 eV to 1.41 eV the crystal is hyperbolic: ε₁ is negative for one polarisation and positive for another, and in both larger in size than ε₂. The loss matters least at 1.20 eV, where ε is −7.9 + 3.1i across c and 4.0 + 1.5i along c. Its lower end is set by the positive ε₁, and just beyond it ε is 1.4 + 1.7i along c. Its upper end is set by the negative ε₁, and just beyond it ε is −2.6 + 2.7i across c."]}, "run_times": {"this_property": ["r²SCAN single point with independent-particle optics (13 atoms, 6×6×6 k-mesh, 186 bands, k·p interpolation between the k-points): 92 s on 4 vCPUs (AMD EPYC)."]}}